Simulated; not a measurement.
{"formula": "PtGe2", "space_group": "P2_1/c", "property": "orbital make-up of the electronic states", "method": {"name": "r²SCAN, with Löwdin's projections of the states", "program": "our DFT code", "known_error": "In our tests on 61 crystals, our DFT code and VASP agreed within 0.05 eV on a centre and 1 point on a share nine times in ten, but another choice of orbitals often changes a share by 10 to 60% of itself, and typically moves a centre by 0.1 eV, or by 0.3 for an early metal's d and 0.7 for a metal's p."}, "notes": ["Our DFT code projects the states on free atoms' orbitals, made orthogonal by Löwdin's method, and our own script averages over energy, so counts and shares are approximate.", "A shell's centre is the mean energy of the middle 80% of its filled states, over all its element's atoms, and its marks are the means around their 10% and 90% points. Its count includes its share of the bonds, so a formally empty shell has one too.", "Energies are from the Fermi level, and states are counted down to −12 eV, or −17 for Ge 4s and Ge 4p. A shell may have gaps between its marks, so its centre is a mean and needn't be a level. Weight in a distant band can pull a mark far out, and the centre too.", "Densities of states are of both spins, and are converged to about 5%, except beside narrow peaks and in dips. Those at the Fermi level are averaged over about 0.1 eV, so beside a steep edge they take in its tail.", "The rest of the states lies in shells that aren't named, such as most elements' outer s, or in no orbital, as between the atoms. Most metals' empty p shells aren't projected on, so their neighbours' counts and shares take in part of that weight.", "These states are calculated without spin–orbit coupling, which would split Pt 5d."], "structure": {"cell": {"a": 6.279, "b": 6.168, "c": 6.309, "beta": 115.59}, "sites": [["Pt", "4e", 0.2304, 0.0016, 0.2066], ["Ge", "4e", 0.1581, 0.6262, 0.307], ["Ge", "4e", 0.3519, 0.1254, 0.6284]], "relaxed_in": "r²SCAN", "starting_structure": "a calculated one from the Alexandria database"}, "values": {"filled_shells": {"Pt 5d": {"electrons_per_atom": 8.9, "centre_eV": -3.94, "lower_mark_eV": -6.2, "upper_mark_eV": -2.1}, "Ge 4s": {"electrons_per_atom": 1.5, "centre_eV": -8.27, "lower_mark_eV": -10.9, "upper_mark_eV": -2.5}, "Ge 4p": {"electrons_per_atom": 2.5, "centre_eV": -3.37, "lower_mark_eV": -8.0, "upper_mark_eV": -0.5}}, "states_at_the_fermi_level_per_eV_per_atom": 0.4, "mean_states_per_eV_per_atom_in_ranges_from_the_fermi_level": {"−1.5 to 0 eV": 0.47, "−0.3 to 0 eV": 0.43, "0 to 0.3 eV": 0.36, "0 to 1.5 eV": 0.25}, "shares_at_the_fermi_level_percent": {"Ge 4p": 75, "Pt 5d": 12, "Ge 4s": 6, "the rest": 6}, "states_at_the_fermi_level_per_eV_per_atom_of_its_element": {"Pt 5d": 0.14, "Ge 4s": 0.039, "Ge 4p": 0.45}}, "ground_state": {"method": "r²SCAN", "program": "our DFT code", "energy_above_hull_meV_per_atom": 18, "magnetic_order": "none"}, "notes_on_the_results": {"notes": ["Within 1.5 eV of the Fermi level the density of states, per eV and atom and averaged over about 0.1 eV, is highest (0.54) at −0.55 eV. Within 1.5 eV of the Fermi level it is lowest (0.031) at +1.15 eV."]}, "run_times": {"this_property": ["Our DFT code, r²SCAN single point with density of states (12 atoms, 252 k-points, 1,584-point k-mesh for the density of states): 66 s on 16 vCPUs (AMD EPYC)."]}}